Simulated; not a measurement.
{"material": "amorphous As₁₈Ge₁₄Ga₆Se₆₂", "nominal_atomic_percent": {"As": 18.0, "Ga": 6.0, "Ge": 14.0, "Se": 62.0}, "how_its_cells_were_made": "A learned potential (a NEP) cooled 6 melts of about 100 atoms (starting temperature 1200 K) at 0.7 K/ps, under 0.3 GPa, and another, PET-MAD, annealed them. VASP, in r²SCAN+rVV10 without spin, then relaxed each glass's atoms and volume at 0 K. The melts were cooled under a load, which was chosen to bring six trial glasses near their measured densities. So fast a quench leaves more disorder than a real glass has, and the composition may really crystallise or unmix.", "cell": "Number 5 of 6. One cell's values scatter about the glass's.", "atoms_in_the_cell": {"As": 18, "Ga": 6, "Ge": 14, "Se": 62}, "structure": {"method": "A learned potential's quench, last relaxed in r²SCAN+rVV10 by our DFT code.", "cubic_cell_side_angstrom": 14.244, "positions_angstrom": {"As": [[7.03, 0.47, 6.71], [4.0, 10.75, 6.86], [6.1, 8.19, 5.19], [2.23, 4.22, 0.91], [9.94, 9.76, 7.43], [13.19, 6.78, 9.37], [8.25, 4.07, 0.67], [11.14, 12.52, 4.15], [6.16, 13.37, 2.09], [7.26, 11.42, 13.77], [13.41, 13.35, 4.45], [10.59, 7.16, 13.34], [12.56, 2.96, 1.82], [0.33, 6.98, 3.25], [5.79, 9.36, 14.04], [2.29, 9.35, 5.78], [1.46, 1.96, 3.76], [9.25, 6.39, 5.66]], "Ga": [[1.12, 0.68, 10.35], [8.24, 4.12, 11.24], [9.9, 0.64, 9.74], [11.71, 2.33, 5.37], [0.5, 3.8, 7.84], [5.46, 3.84, 13.09]], "Ge": [[13.46, 12.3, 12.31], [8.81, 0.83, 3.77], [8.18, 12.51, 9.07], [5.36, 5.29, 9.8], [8.45, 7.4, 2.45], [3.75, 13.59, 5.28], [2.61, 1.2, 12.96], [13.34, 9.87, 3.94], [3.16, 3.02, 9.81], [11.62, 9.49, 10.84], [0.23, 13.13, 1.08], [11.45, 3.41, 9.45], [2.24, 9.68, 13.4], [2.3, 6.56, 8.08]], "Se": [[13.82, 11.33, 5.74], [1.68, 7.32, 13.4], [7.4, 6.18, 10.44], [2.69, 14.17, 3.23], [12.01, 10.1, 8.58], [6.87, 6.05, 5.96], [5.3, 3.32, 8.54], [2.31, 13.35, 13.93], [3.67, 0.7, 10.87], [1.83, 5.06, 6.3], [4.82, 11.54, 4.71], [3.74, 7.57, 5.01], [12.79, 14.02, 13.73], [9.11, 3.03, 9.14], [13.1, 7.76, 5.0], [1.41, 1.61, 8.11], [12.74, 0.43, 6.34], [4.99, 1.3, 5.71], [12.96, 3.85, 3.96], [12.03, 5.23, 10.83], [12.07, 1.41, 10.45], [9.84, 4.75, 13.07], [8.96, 8.42, 0.36], [7.05, 2.36, 12.23], [7.81, 13.22, 4.89], [3.8, 10.11, 0.9], [13.36, 4.9, 0.49], [9.34, 2.63, 5.2], [13.6, 8.21, 11.29], [3.92, 4.99, 11.7], [9.43, 8.43, 4.37], [5.05, 8.98, 11.76], [4.46, 7.19, 8.71], [0.36, 12.65, 10.28], [12.68, 6.7, 1.77], [3.25, 10.44, 11.4], [6.04, 13.12, 8.18], [5.78, 13.29, 13.93], [2.76, 3.98, 3.21], [0.73, 2.33, 12.11], [0.05, 10.59, 13.83], [2.6, 12.73, 7.18], [7.29, 1.35, 2.05], [0.96, 9.25, 2.61], [0.99, 5.38, 9.79], [12.34, 4.05, 7.3], [6.35, 5.42, 0.39], [10.02, 7.37, 7.72], [11.67, 10.78, 2.53], [6.13, 7.8, 2.8], [1.34, 8.7, 7.97], [7.81, 11.62, 1.89], [9.29, 5.2, 2.52], [8.21, 10.12, 9.08], [9.89, 13.49, 7.78], [4.01, 2.43, 0.27], [10.75, 0.08, 2.61], [3.12, 6.49, 0.89], [0.42, 1.65, 1.6], [11.28, 11.38, 12.14], [8.45, 13.62, 11.13], [9.65, 8.25, 11.41]]}}, "density": {"method": "The volume that VASP's r²SCAN+rVV10 gave after the learned potential's quench.", "known_error": "It was about 4% under the measured density in 32 chalcogenide glasses and films.", "g_per_cm3": 4.41}, "thermal_conductivity": {"method": "Calculated by the harmonic theory of Allen and Feldman, in r²SCAN+rVV10 without spin, by our plane-wave PAW DFT code. That relaxed the cell's atoms again at its volume, to 0.003 eV/Å, and found its force constants by perturbation theory, at 420 eV and Γ. They were interpolated to 4×4×4 wavevectors, with the long-ranged forces of the Born charges. A mode's diffusivity sums its couplings to the others by the heat flux, and we gave that sum's delta function a Gaussian's standard deviation of 0.41 meV, which is four spacings of the lower half of the modes. The modes have Bose–Einstein statistics, and the structure is frozen at every temperature. Anharmonicity, the long free paths of sound waves, any electrons' heat and a film's interfaces are left out.", "known_error": "It usually reads low, and it failed its check on changes. For about 35 chalcogenide glasses and films at room temperature, it gave a median of about 0.75 of the measured value, and 0.6 to 1.15 for eight in ten. Most bulk selenides read about 0.7, as did Ge₂Sb₂Te₅, the best-measured film, while one laboratory's films and two Te-rich glasses mostly read high. It followed the changes among bulk Ge–Ga–Se glasses, but among like tellurides it did worse than assuming none. Other temperatures are unchecked, and many such glasses soften or crystallise below 600 K.", "at_300_k_w_per_m_k": 0.163, "along_x_y_and_z_at_300_k_w_per_m_k": [0.169, 0.185, 0.136], "by_temperature_w_per_m_k": {"100 K": 0.146, "150 K": 0.156, "200 K": 0.16, "250 K": 0.162, "300 K": 0.163, "400 K": 0.165, "500 K": 0.165, "600 K": 0.166}}, "dielectric_response": {"method": "Perturbation theory in r²SCAN+rVV10 by our DFT code, on one shifted k-point, with the ions' part from the harmonic modes at Γ. One soft mode can dominate that part in a cell.", "known_error": "These weren't checked against measurements, and defect levels in a quenched cell's gap can inflate them. In 99 chalcogenide cells the electronic constant was a median 6% above that of a method in VASP, and the static one 9%.", "electronic_dielectric_constant": 7.27, "static_dielectric_constant": 11.0, "mean_born_charges_e": {"As": 1.57, "Ga": 2.46, "Ge": 2.48, "Se": -1.25}}, "run_times": ["r²SCAN+rVV10 relaxation, perturbation theory with a field and Allen–Feldman sums in our DFT code (100 atoms): 3,998 s on 16 vCPUs (AMD EPYC)."]}